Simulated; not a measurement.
{"formula": "C23H27BrO4", "space_group": "P1", "property": "refractive index and optical absorption", "method": {"name": "r²SCAN+rVV10 by independent particles, moved to HSE06's gap, without excitons, local fields, phonons or spin–orbit coupling", "program": "dft", "known_error": "In our tests on three crystals of molecules or rare-gas atoms the refractive index was 6 to 9% too high, partly because their relaxed cells are denser than the measured ones."}, "notes": ["Local fields, which are strong in a molecule or a molecular ion, would lower the index most along its bonds, and can halve the birefringence, though they hardly changed a carbonate's.", "The onsets rest on HSE06's gap, which is too narrow in such crystals, and leave out excitons, which lower a real edge and so take back much of that error, or reverse it. In our two tests, that gap lay 0.3 and 0.4 eV above the measured edge of absorption.", "Coordinates of k are in the reciprocal axes of the conventional cell.", "The remaining notes are on the crystal's structure and ground state.", "In a crystal of molecules, the gap in r²SCAN+rVV10 was typically 35 to 45% narrower than by G₀W₀ in our tests."], "caution": "Some of these results are doubtful; see the notes after them.", "structure": {"cell": {"a": 6.481, "b": 9.087, "c": 10.257, "alpha": 65.06, "beta": 73.6, "gamma": 69.78}, "sites": [["C", "1a", 0, 0, 0], ["C", "1a", -0.0103, 0.184, 0.9535], ["C", "1a", 0.0156, 0.8072, 0.8102], ["C", "1a", 0.0717, 0.6194, 0.136], ["C", "1a", 0.1068, 0.7141, 0.2164], ["C", "1a", 0.088, 0.9686, 0.2494], ["C", "1a", 0.129, 0.8947, 0.1333], ["C", "1a", 0.1806, 0.2192, 0.9397], ["C", "1a", 0.21, 0.9294, 0.9019], ["C", "1a", 0.2225, 0.7736, 0.8725], ["C", "1a", 0.2482, 0.61, 1.0042], ["C", "1a", 0.2629, 0.348, 0.528], ["C", "1a", 0.299, 0.4525, 0.5817], ["C", "1a", 0.3433, 0.9092, 0.0155], ["C", "1a", 0.3892, 0.0795, 0.9728], ["C", "1a", 0.419, 0.7562, 0.7505], ["C", "1a", 0.4204, 0.3028, 0.4182], ["C", "1a", 0.4935, 0.5072, 0.528], ["C", "1a", 0.5454, 0.6134, 0.5852], ["C", "1a", 0.6106, 0.3618, 0.3585], ["C", "1a", 0.6467, 0.4629, 0.4156], ["C", "1a", 0.7748, 0.3138, 0.9249], ["C", "1a", 0.8218, -0.0168, 0.6133], ["H", "1a", 0.0746, 0.4909, 0.2121], ["H", "1a", 0.1084, 0.0955, 0.2055], ["H", "1a", 0.1142, 0.3026, 0.5709], ["H", "1a", 0.2015, 0.8878, 0.3287], ["H", "1a", 0.2456, 0.5105, 0.9722], ["H", "1a", 0.2583, 0.6424, 0.2656], ["H", "1a", 0.1754, 0.491, 0.6652], ["H", "1a", 0.1871, 0.348, 0.9065], ["H", "1a", 0.2423, 1.0268, 0.796], ["H", "1a", 0.4135, 0.577, 0.0325], ["H", "1a", 0.415, 0.8754, 0.6593], ["H", "1a", 0.4532, 0.0816, 0.0602], ["H", "1a", 0.4938, 0.8055, 0.0369], ["H", "1a", 0.522, 0.0985, 0.8778], ["H", "1a", 0.5779, 0.7097, 0.7896], ["H", "1a", 0.6458, 0.291, 1.0214], ["H", "1a", 0.7293, 0.3272, 0.2712], ["H", "1a", 0.6584, 0.0252, 0.6729], ["H", "1a", 0.7946, 0.5088, 0.374], ["H", "1a", 0.7937, 0.4397, 0.8934], ["H", "1a", 0.7109, 0.3098, 0.8384], ["H", "1a", 0.8292, 0.8715, 0.5952], ["H", "1a", 0.8545, 0.0833, 0.5109], ["H", "1a", 0.8404, -0.0209, 0.0068], ["H", "1a", 0.9064, 0.6735, 0.1039], ["H", "1a", 0.9185, 0.9717, 0.3091], ["H", "1a", 0.9699, 0.7159, 0.3076], ["O", "1a", 0.3938, 0.6389, 0.6985], ["O", "1a", 0.7064, 0.6709, 0.5363], ["O", "1a", 0.8903, 0.7176, 0.8548], ["O", "1a", 0.9938, 0.9492, 0.6928], ["Br", "1a", 0.3747, 0.1547, 0.3491]], "relaxed_in": "r²SCAN+rVV10", "starting_structure": "a measured one from the Crystallography Open Database"}, "values": {"refractive_index_at_long_wavelengths": 1.68, "electronic_permittivity": 2.81, "refractive_index_at_589_nm": 1.71, "refractive_index_at_589_nm_by_polarisation": {"at 59° from c": 1.59, "at 48° from c": 1.71, "at 30° from b": 1.81}, "birefringence_at_long_wavelengths": 0.198, "birefringence_at_589_nm": 0.227, "abbe_number": 31, "onset_of_direct_absorption_at_1_per_μm_eV": 3.76, "onset_above_band_gap_eV": 0.01, "onset_of_direct_absorption_at_10_per_μm_eV": 4.83, "direct_absorption_at_589_nm_per_μm": 0, "efficiency_of_an_ideal_solar_cell_0.5_μm_thick_by_direct_absorption_percent": 0.3}, "ground_state": {"method": "r²SCAN+rVV10", "program": "dft", "energy_above_hull_meV_per_atom": 181, "magnetic_order": "none"}, "notes_on_the_results": {"notes": ["Every transition is moved up by 0.87 eV, which makes the least direct gap 3.76 eV, as in HSE06. That is also its band gap, to within 0.02 eV.", "The transition across r²SCAN+rVV10's least direct gap, at the zone-boundary point k = (0.5, 0, 0.5), is weak: its Kane energy 2|p|²/m is 0.05 eV, as a mean over polarisations. The first transition at that point whose mean Kane energy is 1 eV or more lies 1.07 eV higher.", "Some polarisation reaches 1 per μm at 3.76 eV, but from 4.09 to 4.54 eV none does, and only at 5.51 eV do they all. The first polarisation lies at 35° from a and the last at 55° from c, 85° apart. In between, the strongest absorption falls back to 0.00 per μm, at 4.23 eV.", "Up to 11 eV, the mean ε₂, smoothed by 0.1 eV, has 5 peaks, of which the lowest in energy and the most prominent are 2.7 at 5.0 eV, 2.1 at 6.0 eV, 1.3 at 8.2 eV and 2.1 at 9.5 eV.", "A weaker band lies below the main absorption, and the onset at 1 per μm may be either's.", "The remaining notes are on the crystal's structure and ground state.", "Its volume ends 7% smaller than in the measured structure from which it began. The calculation leaves out thermal and zero-point expansion."]}, "run_times": {"this_property": ["HSE06 single point with band energies (55 atoms, 24 k-points, bands at 4 k-points): 33 s on 32 vCPUs (Intel Xeon).", "r²SCAN+rVV10 single point with independent-particle optics (55 atoms, 45 k-points, 202 bands, k·p interpolation between the k-points): 72 s on 16 vCPUs (Intel Xeon).", "r²SCAN+rVV10 single point with independent-particle optics (55 atoms, 45 k-points, 1 k-point for the optics, 76 empty bands): 71 s on 16 vCPUs (Intel Xeon).", "Together these used 56 vCPU-minutes."]}}